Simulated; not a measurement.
{"formula": "CuNb3O8", "space_group": "P2_1/c", "property": "an insulator's quasiparticle gap, as photoemission measures it", "method": {"name": "G₀W₀, starting from the crystal as relaxed in r²SCAN", "program": "dft", "settings": {"start": "HSE06"}, "as_run": ["G₀W₀ from HSE06, by the DFT code, on the structure that r²SCAN relaxed in the DFT code, with the screening's full dependence on frequency and without spin–orbit coupling or phonons."], "by_quantity": ["band gap, least direct gap: G₀W₀ from HSE06"], "in_general": "One step of many-body perturbation theory corrects a starting functional's band edges for screened exchange and correlation. Excitons, phonons and spin–orbit coupling, which usually lower absorption edges, are left out. Started from r²SCAN it averaged 0.1 eV above 24 simple solids' measured gaps, and started from HSE06 0.3, scattering by 0.2. Those tests extrapolated the basis, where this calculation takes the DFT code's correction for it, and their errors needn't hold where compact d or f levels form a band edge. The DFT code calculates the quasiparticle levels. Our own scripts extrapolate them in k-points, apply the DFT code's correction for the incomplete basis, interpolate the corrections onto the crystal's denser bands, and for heavy atoms may estimate spin–orbit coupling from its effect in r²SCAN."}, "notes": ["G₀W₀ from HSE06, by the DFT code, on the structure that r²SCAN relaxed in the DFT code, with the screening's full dependence on frequency and without spin–orbit coupling or phonons."], "caution": "Some of these results are doubtful; see the notes after them.", "values": {"band_gap_by_G₀W₀_from_HSE06_in_eV": 1.68, "least_direct_gap_by_G₀W₀_from_HSE06_in_eV": 1.75, "excess_of_the_least_direct_gap_over_the_band_gap_by_G₀W₀_from_HSE06_in_eV": 0.07}, "structure": {"cell": {"a": 7.523, "b": 5.047, "c": 15.314, "beta": 107.35}, "sites": [["Cu", "4e", 0.2409, 0.244, 0.0801], ["Nb", "4e", 0.0164, 0.7448, 0.1645], ["Nb", "4e", 0.2478, 0.7494, 0.4242], ["Nb", "4e", 0.4911, 0.2378, 0.3324], ["O", "4e", 0.0032, 0.0692, 0.0987], ["O", "4e", 0.0849, 0.581, 0.7844], ["O", "4e", 0.1475, 0.0734, 0.4527], ["O", "4e", 0.2349, 0.6025, 0.1549], ["O", "4e", 0.2782, 0.0781, 0.8452], ["O", "4e", 0.3507, 0.6028, 0.5387], ["O", "4e", 0.416, 0.0724, 0.2182], ["O", "4e", 0.4585, 0.5737, 0.8995]], "relaxed_in": "r²SCAN", "starting_structure": "a calculated one from the Materials Project"}, "notes_on_the_results": {"notes": ["Band gap by G₀W₀: 1.68 eV, indirect, from the zone-boundary point k = (0.5, 0.5, −0.5) to Γ. The least direct gap is 1.75 eV, at a point near k = (0, 0.33, 0). In r²SCAN the conduction-band bottom is at a point near k = (0, 0.26, 0), where G₀W₀'s band is too near its own bottom to tell which is lower. Here k is in the reciprocal axes of the conventional cell.", "In HSE06, G₀W₀'s two edge states lie 1.80 eV apart. The quasiparticles' weights Z are 0.63 at the top and 0.78 at the bottom.", "Convergence: 12 k-points, with the screening and the empty bands cut off at 100 eV, give an unconverged 1.46 eV between the final edge states. Extrapolating the mesh, from 6 and 12 points, changes that by −0.01 eV. The DFT code's own correction for the incomplete basis, taken from two further runs on that finer mesh, one without it and one with it and with the program's own choice of bands and screening cutoff, changes those states' separation by +0.23 eV. An edge lies between the mesh's points, where the correction is interpolated. The numerical error is about ±0.25 eV, mostly from the basis. That error's share from the basis isn't measured for this crystal, but is taken as 40% of the correction, and at least 0.25 eV.", "The compact d levels of Cu converge very slowly with the basis in GW, so where they form a band edge, the gap rests on the DFT code's correction for that basis, and may be off by a few tenths of an eV. Spin–orbit coupling changes r²SCAN's gap by under 0.02 eV."], "on_the_method": {"caveats": ["The compact d levels of Cu converge very slowly with the basis in GW, so where they form a band edge, the gap rests on the DFT code's correction for that basis, and may be off by a few tenths of an eV.", "An edge lies between the mesh's points, where the correction is interpolated. The numerical error is about ±0.25 eV, mostly from the basis. That error's share from the basis isn't measured for this crystal, but is taken as 40% of the correction, and at least 0.25 eV."], "uncertainty_of_the_calculation": {"band gap": "0.25 eV"}}}, "run_times": {"this_calculation": ["G₀W₀@HSE06 quasiparticle energies with their ground state (48 atoms, 6 k-points, 1,472 bands, 100 eV screening cutoff): 1.8 min on 16 vCPUs (AMD EPYC).", "G₀W₀@HSE06 quasiparticle energies with their ground state (48 atoms, 12 k-points, 1,472 bands, 100 eV screening cutoff): 2.3 min on 60 vCPUs (AMD EPYC).", "G₀W₀@HSE06 quasiparticle energies without the basis correction, with their ground state (48 atoms, 12 k-points, 1,472 bands, 100 eV screening cutoff): 2.6 min on 16 vCPUs (Intel Xeon).", "G₀W₀@HSE06 quasiparticle energies with the basis correction, with their ground state (48 atoms, 12 k-points, 977 bands, 100 eV screening cutoff): 2.6 min on 16 vCPUs (Intel Xeon).", "r²SCAN single point with band energies, 2 runs (48 atoms, 48 k-points): 12 s (bands at 2 k-points) and 24 s (bands at 6 k-points) on 16 vCPUs.", "r²SCAN+SOC single point with band energies (48 atoms, 36 k-points, with a search for the band edges over many further k-points): 58 s on 16 vCPUs (AMD EPYC).", "Together these used 4.6 vCPU-hours."]}}